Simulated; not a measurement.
{"material": "amorphous Nb₆₃Si₂₉Ti₈ oxide", "family": "optical oxide films and glasses", "design": {"base": "Nb", "second": "Si", "second_percent": 29, "third": "Ti", "third_percent": 8, "fourth": null, "fourth_percent": 0}, "nominal_atomic_percent": {"Nb": 19.0, "O": 69.83, "Si": 8.75, "Ti": 2.41}, "method": "The learned potential PET-MAD-S 1.6 cooled 6 melts of about 100 atoms (starting temperature 3600 to 4500 K) at 79 to 98 K/ps, with its pressure corrected to DFT's, to 45% of their starting temperature, and then to 300 K in a few ps. r²SCAN+rVV10 then relaxed each glass's atoms and volume at 0 K. Springs kept the hot anions from pairing. So fast a quench leaves more disorder than a real glass has, and the composition may really crystallise or unmix. VASP then calculated the cells in r²SCAN+rVV10 at one k-point, without spin. A cell counts as relaxed if no force is over 0.15 eV/Å. A learned potential proposes how the ions follow a strain or a field, and directions in which it slides are pinned. That can leave one cell's modulus a fifth too high. The moduli are Voigt's averages, an upper bound. Neighbours are counted within 1.32 times the cation's usual distance to its three nearest anions, and their means are over the cations. The mean bond length averages each kind of bond's median. The formation energy is from the elements' crystals and molecules, whose runs had their own cutoff and k-meshes, with no correction. The electrons' responses are plain r²SCAN's. The spectrum is of independent electrons on a finer mesh, with the empty bands raised by HSE06's shift. Tauc's line is fitted where α is 30,000 to 200,000 per cm, and no gap is given where it ends well below the cells' lowest transitions. The index is at 633 nm, from ε∞ in a finite field, with that spectrum's dispersion.", "check_against_measurements": {"summary": "Against measurements on dense films and bulk glasses of oxides and oxynitrides, this method's mean error, and its root-mean-square error in a change, were: density 1% low and 5% (45 cases); Young's modulus 18% low and 21% (29 cases); index 1% high and 3% (34 cases); dielectric constant κ 3% low and 37% (76 cases); Tauc gap 13% low and 23% (31 cases, and 1 with no value). Over amorphous materials of all sorts, they were 1% high and 2% for 50 bond lengths, and 1% high and 13% for 53 coordination numbers. No formation energy or thermal conductivity was compared.", "properties": {"density": {"bar": "met", "least_change_taken_as_resolved": "12%"}, "Young's modulus": {"bar": "missed, with an error in a change of 21% (23% among films), against a bar of 11% and 64% for predicting no change", "least_change_taken_as_resolved": "26%"}, "refractive index": {"bar": "missed, with an error in a change of 4.1% among films, against a bar of 3.5% and 19% for predicting no change", "least_change_taken_as_resolved": "7%"}, "dielectric constant κ": {"bar": "missed, with an error in a change of 37% (45% among films), against a bar of 15% and 90% for predicting no change", "least_change_taken_as_resolved": "57%"}, "Tauc gap": {"bar": "missed, with an error in a change of 23%, against a bar of 9% and 39% for predicting no change", "least_change_taken_as_resolved": "26%"}, "mean bond length": {"bar": "missed, with an error in a change of 2.7% among films, against a bar of 2% and 22% for predicting no change", "least_change_taken_as_resolved": "4%"}, "mean coordination number": {"bar": "missed, with an error in a change of 13% (15% among films), against a bar of 10% and 69% for predicting no change", "least_change_taken_as_resolved": "17%"}}}, "density_g_per_cm3": {"mean": 3.606, "standard_error": 0.083, "cells": 6}, "youngs_modulus_gpa": {"mean": 60.438, "standard_error": 3.394, "cells": 4}, "refractive_index": {"mean": 1.955, "standard_error": 0.027, "cells": 4}, "static_dielectric_constant": {"mean": 16.393, "standard_error": 1.598, "cells": 4}, "tauc_gap_ev": {"mean": 4.207, "standard_error": 0.026, "cells": 4}, "mean_coordination": {"mean": 5.005, "standard_error": 0.023, "cells": 6}, "mean_bond_length_angstrom": {"mean": 1.859, "standard_error": 0.001, "cells": 6}, "formation_energy_ev_per_atom": {"mean": -2.891, "standard_error": 0.002, "cells": 6}, "reuss_lower_bound_on_youngs_modulus_gpa": 50.799, "neighbours": {"Nb": {"O": {"number": 5.482, "median_distance_angstrom": 1.938}}, "O": {"Nb": {"number": 1.485, "median_distance_angstrom": 1.938}, "Si": {"number": 0.504, "median_distance_angstrom": 1.621}, "Ti": {"number": 0.176, "median_distance_angstrom": 1.873}}, "Si": {"O": {"number": 4.0, "median_distance_angstrom": 1.621}}, "Ti": {"O": {"number": 4.933, "median_distance_angstrom": 1.873}}}, "spectrum": {"note": "Near and below the gap it includes the defect states that so fast a quench leaves.", "photon_energy_ev": [3.2, 3.7, 4.2, 4.7, 5.2, 5.7, 6.2, 6.7, 7.2], "epsilon_2": [0.0, 0.0, 0.02, 0.653, 2.354, 4.102, 4.536, 4.371, 3.727]}, "notes_on_the_results": {"remarks": ["Cell 2 gave no elastic constants. They came out unstable, which this method's noise can cause.", "Cell 3 gave no elastic constants. They came out unstable, which this method's noise can cause.", "HSE06's highest filled and lowest empty levels at Γ, which may be a defect's, lie 4.24, 4.14, 4.35, 4.33 eV apart in the cells. It puts the six levels on each side of the gap 1.09 eV further apart, on average, than r²SCAN does.", "Tauc's line is fitted to the cells' mean r²SCAN spectrum of independent electrons, raised by that much, where α is 30,000 to 200,000 cm⁻¹. α first reaches 10,000 cm⁻¹ at 4.40 eV and 100,000 cm⁻¹ at 4.85 eV.", "The cells' own indices are 1.914, 1.970, 2.023, 1.909, and those cells' mean density is 3.537 g/cm³."]}, "run_times": ["melt and quench on the learned potential PET-MAD-S 1.6 (with VASP's single points, to correct its pressure), 6 runs (96 to 103 atoms): 7,867 to 10,096 s each on 4 vCPUs (AMD EPYC).", "r²SCAN+rVV10 relaxation in VASP, 6 runs (96 to 103 atoms): 541 to 1,697 s each on 16 vCPUs (AMD EPYC, Intel Xeon).", "r²SCAN response to a field in VASP, 4 runs (96 to 103 atoms): 1,957 to 4,944 s each on 16 vCPUs (AMD EPYC, Intel Xeon).", "r²SCAN response to a field in VASP (again, by damped steps, as the Born charges had missed their sum rule), 4 runs (96 to 103 atoms): 2,592 to 6,357 s each on 16 vCPUs (AMD EPYC, Intel Xeon).", "r²SCAN+rVV10 force constants in VASP, 4 runs (96 to 103 atoms): 453 to 1,666 s each on 16 vCPUs (AMD EPYC, Intel Xeon).", "r²SCAN+rVV10 elastic constants in VASP, 4 runs (96 to 103 atoms): 841 to 2,942 s each on 16 vCPUs (AMD EPYC, Intel Xeon).", "HSE06 levels in VASP, 4 runs (96 to 103 atoms): 221 to 410 s each on 16 vCPUs (AMD EPYC, Intel Xeon).", "r²SCAN optical spectrum in VASP, 4 runs (96 to 103 atoms): 1,117 to 2,119 s each on 16 vCPUs (AMD EPYC).", "r²SCAN+rVV10 elastic constants in VASP, with no result, 2 runs: 1,273 to 1,689 s each on 16 vCPUs (AMD EPYC, Intel Xeon)."]}